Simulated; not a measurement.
{"formula": "Fe2GeO4", "space_group": "I4_1/a", "property": "the band gap in LAK, TASK, mTASK or HLE17, semilocal stand-ins for a hybrid", "method": {"name": "a meta-GGA made for gaps, starting from the crystal as relaxed in r²SCAN+U (U = 2.5 eV on Fe)", "program": "VASP 6.6.1", "settings": {"functional": "LAK"}, "run_in": "LAK", "in_general": "Each meta-GGA is self-consistent on the ground state's structure and magnetic order, without spin–orbit coupling. In our tests against measured gaps, mean errors for s–p semiconductors and wide-gap insulators were: TASK +0.1 and −0.5 eV, mTASK +0.4 and +0.5, LAK −0.2 and −2.4, HLE17 −0.3 and −1.7, and r²SCAN −0.6 and −2.5. All were low for oxides with empty d shells, and TASK averaged −0.7 in oxides and fluorides. VASP gives the levels, and our own scripts find the band edges. Any check in GPAW calls Libxc through a wrapper of our own for LAK and HLE17, and makes some of its PAW files afresh."}, "caution": "Some of these results are doubtful; see the notes after them.", "structure": {"origin_choice": 2, "cell": {"a": 5.953, "c": 8.469}, "sites": [["Fe", "8c", 0, 0, 0], ["Ge", "4b", 0, 0.25, 0.625], ["O", "16f", 0.0054, 0.0062, 0.7463]], "relaxed_in": "r²SCAN+U (U = 2.5 eV on Fe)", "starting_structure": "a measured one from the Crystallography Open Database"}, "values": {"band_gap_in_LAK_in_eV": 0.51, "excess_of_the_least_direct_gap_over_the_band_gap_in_LAK_in_eV": 0.02}, "notes_on_the_results": {"notes": ["Band gap in LAK, by VASP, on the structure and in the magnetic order that r²SCAN+U gave: 0.51 eV, indirect. The least direct gap is 0.53 eV. That is in the zone of the magnetic cell, which is twice as large as the crystal's primitive cell and folds its bands. It has no U, but was started by a run in r²SCAN with one, in the ground state's filling of the d orbitals, and ended with markedly different occupations.", "Band gap in r²SCAN+U itself, by our DFT code in the ground state: 1.65 eV, direct.", "Moments within atomic spheres in LAK: Fe 3.48 μB (r²SCAN+U has 3.47)."], "on_the_method": {"caveats": ["The run that gave this gap has no U, but was started by a run in r²SCAN with one, in the ground state's filling of the d orbitals, and ended with markedly different occupations."]}}, "run_times": {"this_calculation": ["VASP, LAK ground state and band-edge search, including its r²SCAN+U start (28 atoms, 32 k-points, spin-polarised): 3.3 h on 16 vCPUs (Intel Xeon)."]}}